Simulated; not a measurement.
{"formula": "Sc5NiRh4", "space_group": "P4/mmm", "property": "plasma frequency and Fermi velocity", "method": {"name": "r²SCAN", "program": "The DFT code and BoltzTraP2 26.3.1", "known_error": "In our tests on 28 metals, its plasma frequencies missed the measured ones by 13% in the median and were mostly too high, most of all in the magnets Fe and FeSn, at 1.7 and 2.6 times the measured."}, "notes": ["BoltzTraP2 interpolated the bands from 5400 irreducible k-points. The sums over the Fermi surface are at 300 K, without spin–orbit coupling. The plasma frequency is Drude's, unscreened. All electrons are taken to have one mean free path λ, which isn't calculated. Correlations that make electrons heavier are left out."], "values": {"plasma_frequency_eV": 4.24, "rms_fermi_velocity_1e5_m_per_s": 5.04, "resistivity_times_mean_free_path_1e-16_ohm_m2": 15.3, "lowest_plasma_frequency_eV": 3.69, "highest_plasma_frequency_eV": 5.16, "resistivity_times_mean_free_path_along_best_axis_1e-16_ohm_m2": 11.0, "resistivity_times_mean_free_path_along_worst_axis_1e-16_ohm_m2": 19.1}, "structure": {"cell": {"a": 3.192, "c": 16.054}, "sites": [["Sc", "1a", 0, 0, 0], ["Sc", "2g", 0, 0, 0.2018], ["Sc", "2g", 0, 0, 0.4034], ["Ni", "1d", 0.5, 0.5, 0.5], ["Rh", "2h", 0.5, 0.5, 0.101], ["Rh", "2h", 0.5, 0.5, 0.303]], "relaxed_in": "r²SCAN", "starting_structure": "a calculated one from the Open Quantum Materials Database"}, "ground_state": {"method": "r²SCAN", "program": "dft", "energy_above_hull_meV_per_atom": 7, "magnetic_order": "none"}, "notes_on_the_results": {"notes": ["The plasma frequency is 3.69 eV in the ab plane and 5.16 along c, with a root mean square of 4.24. On their own k-mesh, these sums have 0.44 states per eV and atom at the Fermi level.", "The resistivity times λ is 19.1 × 10⁻¹⁶ Ω m² in the ab plane and 11.0 along c, with a harmonic mean of 15.3."]}, "run_times": {"this_property": ["r²SCAN single point with band energies (10 atoms, 288 k-points, bands at 57 k-points): 18 s on 4 vCPUs (AMD EPYC).", "r²SCAN single point with band energies, 15 runs (10 atoms, 288 k-points): from 12 s (bands at 144 k-points) to 29 s (bands at 1,080 k-points) on 16 vCPUs (AMD EPYC), summing to 5.0 min.", "BoltzTraP2, band interpolation and Boltzmann transport, 5 runs (10 atoms): from 8 s (9 bands, 308 irreducible k-points) to 37 s (10 bands, 1,995 irreducible k-points) on 4 vCPUs (AMD EPYC), summing to 75 s.", "BoltzTraP2, band interpolation and Boltzmann transport (10 atoms, 10 bands, 5,400 irreducible k-points): 4.5 min on 32 vCPUs (Intel Xeon).", "Together these used 3.8 vCPU-hours."]}}